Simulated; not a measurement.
{"formula": "Ti3Ni7", "space_group": "C2/m", "property": "relaxed structure and formation energy", "method": {"name": "r²SCAN", "program": "dft", "known_error": "On alloys and other crystals with few anions or none in our tests, it missed measured formation enthalpies by 0.05 eV per atom and volumes by 1.5% on average. Its competing phases and elements may have used any of our builds. Put on one zero, their energies agreed within 0.13 meV per atom in nine of ten, but about one magnetic run in fifty ended in another state."}, "notes": ["A learned potential took the relaxation's first steps, and DFT finished it. No distortion of lower symmetry was looked for, except any that an order of spins or orbitals brings, so the crystal may be unstable against one.", "The hull is built from a list of measured and predicted phases of these elements, in the same method. Most of those were relaxed by a learned potential and then loosely by DFT, which in a few left the potential's cell as it was.", "In our tests the cohesive energies of 22 transition metals missed by 0.4 eV per atom on average, and a compound carries its elements' errors in proportion.", "The states at the Fermi level are averaged over about 0.1 eV.", "A label such as Ti1 counts that element's sites, in the structure's order.", "The formation energy is relative to ω-Ti (lower in r²SCAN than its usual form) and ferromagnetic fcc Ni."], "caution": "Some of these results are doubtful; see the notes after them.", "structure": {"cell": {"a": 13.137, "b": 3.61, "c": 5.097, "beta": 102.72}, "sites": [["Ti", "2a", 0, 0, 0], ["Ti", "4i", 0.1934, 0, 0.6282], ["Ni", "2c", 0, 0, 0.5], ["Ni", "4i", 0.1989, 0, 0.1165], ["Ni", "4i", 0.4011, 0, 0.6919], ["Ni", "4i", 0.4026, 0, 0.1968]], "relaxed_in": "r²SCAN", "before_relaxation": {"source": "a calculated one from the Alexandria database", "space_group": "C2/m", "cell": {"a": 13.29, "b": 3.635, "c": 5.154, "beta": 102.64}, "sites": [["Ti", "2a", 0, 0, 0], ["Ti", "4i", 0.1934, 0, 0.6269], ["Ni", "2c", 0, 0, 0.5], ["Ni", "4i", 0.1991, 0, 0.116], ["Ni", "4i", 0.401, 0, 0.6928], ["Ni", "4i", 0.4026, 0, 0.1972]]}}, "values": {"formation_energy_eV_per_atom": -0.405, "energy_above_hull_meV_per_atom": 47, "cohesive_energy_eV_per_atom": 5.07, "band_gap_eV": 0.0, "states_at_fermi_level_per_eV_per_atom": 0.55, "unenhanced_sommerfeld_coefficient_mJ_per_K2_per_mol_of_atoms": 1.3, "density_g_per_cm3": 7.81, "volume_Å3_per_atom": 11.79, "magnetic_order": "none", "dimensions_of_bonding": 3, "is_polar": false, "nearest_neighbours_Å": {"Ti–Ni": 2.47, "Ni–Ni": 2.52}, "neighbours": {"Ti1": "12 Ni (4 at 2.54 and 8 at 2.55 Å) [cuboctahedron]", "Ti2": "10 Ni at 2.47 to 2.68 Å and 2 Ti at 2.83 Å [cuboctahedron]", "Ni1": "4 Ti (2 at 2.48 and 2 at 2.55 Å) and 8 Ni (4 at 2.53 and 4 at 2.54 Å) [cuboctahedron]", "Ni2": "5 Ti at 2.47 to 2.63 Å and 7 Ni at 2.55 to 2.68 Å [cuboctahedron]", "Ni3": "7 Ni at 2.52 to 2.57 Å and 5 Ti (2 at 2.55, 2 at 2.56 and 1 at 2.68 Å) [cuboctahedron]", "Ni4": "4 Ti (2 at 2.48 and 2 at 2.54 Å) and 8 Ni at 2.52 to 2.62 Å [cuboctahedron]"}, "lowest_mixture_of_other_formulas": [{"formula": "TiNi3", "space_group": "P6_3/mmc", "share_of_atoms": 0.8, "formation_energy_eV_per_atom": -0.465, "structure_is_from": "the Materials Project"}, {"formula": "TiNi", "space_group": "Cmcm", "share_of_atoms": 0.2, "formation_energy_eV_per_atom": -0.4, "structure_is_from": "the Materials Project"}], "energy_above_that_mixture_meV_per_atom": 47}, "notes_on_the_results": {"notes": ["Another structure of this formula, one built by analogy with a form of Hf₃Ni₇, in space group P-1, lies 5 meV per atom below the crystal. That structure has a formation energy of −0.411 eV per atom and 11.9 Å³ per atom, and is listed with 20 atoms in its primitive cell. On its own mesh of k-points, that structure's gap is zero in r²SCAN.", "No lower state came from starting with parallel or opposed spins."]}, "run_times": {"relaxation_and_ground_state": ["The learned potential PET-OMat, first guess at the structure, which DFT may not use (10 atoms): 14 s on 4 vCPUs (Intel Xeon).", "r²SCAN single point, 3 runs (10 atoms): from 11 s (288 k-points, light settings) to 15 s (280 k-points, light settings) on 4 vCPUs (Intel Xeon), summing to 41 s.", "r²SCAN single point, 9 runs: from 5 s (10 atoms, 280 k-points, spin-polarised, light settings) to 21 s (20 atoms, 144 k-points, spin-polarised, light settings) on 16 vCPUs, summing to 1.9 min.", "r²SCAN relaxation (10 atoms, 360 k-points, 5 steps): 12 s on 16 vCPUs (Intel Xeon).", "r²SCAN single point with band energies (10 atoms, 405 k-points, bands at 528 k-points): 30 s on 16 vCPUs (Intel Xeon).", "Together these used 44 vCPU-minutes."]}}